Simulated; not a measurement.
{"property": "core-level binding energies and their shifts (XPS)", "surface": "bare monoclinic ZrO₂(-111)", "species": "Zr(NEtMe)4 (tetrakis(ethylmethylamido)zirconium), adsorbed whole. Its Zr is bonded to 2 O of the surface; 2 of its N are each bonded to 1 Zr of the surface; 1 of its H is bonded to 1 Zr of the surface; 1 of its C is bonded to 1 Zr of the surface.", "structure_from": "r²SCAN+rVV10 in our DFT code relaxed it, after a search with a learned potential. It's the lowest structure found in which the adsorbate stays whole, and its reactions, which may lead lower, weren't searched for. In that functional it lies at -3.60 eV from the clean slab and the free adsorbate.", "series": ["Core levels after adsorption of compounds of Zr on bare monoclinic ZrO₂(-111), changing the ligands", "Core levels after adsorption of Zr(NEtMe)4 on bare oxides, changing the oxide", "Core levels after adsorption of Zr(NEtMe)4 on monoclinic ZrO₂(-111), changing how the surface is ended"], "slab": "The slab was cut from the bulk crystal, with 3 trilayers, of which the lowest is held. Its back is bare and relaxed. Here its cell has 72 O, 37 Zr, 12 C, 4 N and 32 H in all, on 1.33 nm², which makes 0.75 of the added species per nm².", "definition": "A binding energy is the energy that takes one electron out of that atom's core shell, with the other electrons relaxed and the nuclei held, as in the main line of an X-ray photoelectron spectrum (XPS). It counts from the clean face's vacuum level, with the substrate's own lines held where they are on the clean face, as spectra are aligned in practice. A measured spectrum counts from the sample's Fermi level, and so lies several eV lower, so it's the distances between the lines here, the substrate's included, that compare with one. A shift is this line less the other, so that a positive one is a higher binding energy. Its initial-state part is the change in the depth of the shell's Kohn–Sham level without a hole, and its final-state part is the rest, which is negative where the hole is better screened. Satellites, multiplets and vibrations are left out.", "method": "Plane-wave PAW DFT in VASP 6.6.1, in r²SCAN, HSE06 and PBEsol, all on that one structure, with a cutoff of 450 eV, real-space projectors, Gaussian smearing of 0.05 eV, the Γ point, and the Coulomb kernel cut off across the vacuum. The PAW files are O, Zr_sv, C, N_GW and H. Each energy is the difference of two self-consistent total energies, with and without the hole (ΔSCF). The hole is spherical and has no spin, and the rest of the core is frozen. The runs have no spin. The electron leaves the slab. Our own classical correction turns the thin slab, with a hole in every cell, into a thick solid with one hole. It treats the hole as a charge in a layered dielectric (after Komsa and Pasquarello, Phys. Rev. Lett. 110, 095505, 2013), whose permittivity is the slab's own answer to a field in r²SCAN. With a hole the bands' fillings are held, with few or no empty bands, so VASP's warnings of too few bands and of their order are expected. The energy is minimised until a step gains under 3 meV, or for at most 16 steps (twice, if those still gain over 30), in PBEsol from the ground state's orbitals, and then in each other functional from the last one's. That aims at the state which grows out of the ground state, though where the hole pulls an empty level down, electrons can drift into it. Charges are Bader's, from critic2, and count the hole's own. They're only a rough guide to a shift, since a hole makes its atom's basin swell, and the border between two atoms of one element moves easily. So a species' gain of Bader electrons overstates what the hole draws from the slab, most of all where its atom is bonded to the surface. A bond here is a distance within about 0.4 Å of the sum of two covalent radii.", "scale": "The calculation gives only differences, so each functional is made to match one measured line of each element, which no shift depends on: Zr 3d5/2 at 178.8 eV from the Fermi level in zirconium (as given by the X-Ray Data Booklet), with HSE06 made to match r²SCAN on ZrCl4 gas instead; N 1s at 405.52 eV in NH3 gas (as given by Jana and Herbert, 2023); C 1s at 290.84 eV in CH4 gas (as given by Wang and Chong, 2025); O 1s at 539.9 eV in H2O gas (as given by Ozaki et al., 2016). ", "known_errors": "Our lab check was on OH, water and small molecules on oxides, half of them on TiO₂. r²SCAN missed 14 measured shifts between two lines of one element in one sample by 0.30 eV on average, or 11% of their mean size (HSE06 by 0.31 eV and PBEsol by 0.29 eV), and by 1.1 at most, and had the right sign in 14 of the 14 of 0.2 eV or more. It missed 4 distances between lines of unlike elements by 0.34 eV on average, or 0.16% (HSE06 by 0.26 eV and PBEsol by 0.53 eV), and by 0.5 at most. That met our own marks. It had no case like this one, with such a species on this sort of substrate, so these values' errors may be larger. A transition metal's own line in a compound is less sure: r²SCAN missed 6 measured shifts of Ti, Cr, Fe and Co between gases by 0.45 eV on average, or 18% (HSE06 by 0.30 eV). The scale of Zr is set in a metallic crystal, and carries over to other materials less well. On such scales r²SCAN's binding energies of gases were off from measurements by -0.1 to +0.1 eV for Sn, -1.2 to -0.3 eV for Ti, -1.1 to -0.3 eV for Cr, +0.3 to +0.4 eV for Fe and +0.2 to +0.9 eV for Co (at most 0.3%), and no other element was tested. A distance between such a line and another element's has that error too, and shifts between like compounds should be surer. On the molecules by which we chose the PAW files, r²SCAN's shifts differed on average from those of all-electron PySCF, whose whole core relaxes, by 0.05 eV for Zr (2%; 4 molecules; 0.05 eV in the final-state part alone), 0.04 eV for N (1%; 8 molecules; 0.02 eV in the final-state part alone), 0.05 eV for C (1%; 10 molecules; 0.03 eV in the final-state part alone) and 0.03 eV for O (2%; 8 molecules; 0.05 eV in the final-state part alone). In tests on a few insulators and semiconductors, a line moved by 0.03 eV on average and 0.16 at most with the holes twice as far apart, at the same coverage (21 holes, in PBEsol); by 0.03 eV on average and 0.10 at most with a thicker slab (9 holes, in PBEsol); by 0.01 eV on average and 0.08 at most with a finer k-mesh (15 holes, in PBEsol); by 0.03 eV on average and 0.13 at most with a cutoff of 600 eV and exact projectors (9 holes, in r²SCAN). Between our thin slabs of one compound, the distance of the substrate's own lines from each other varies by up to about 0.4 eV (0.7 in SrTiO₃). No shift of a surface species from a free molecule was checked against measurements, and such a one also has the error of the face's vacuum level. The lines are for this coverage, and include the field of the species in the other cells. In three PBEsol tests outside metals, a quarter of the coverage moved a line by 0.14 to 0.37 eV, or 14 to 27% of the species' change to the vacuum level. A line also depends on its structure: bonds 0.02 Å shorter moved one molecule's Hf 4f by 0.22 eV.", "substrate": {"about": "Its own lines are of a hole on one atom near the clean slab's middle, which is only 4 Å under its outermost atoms, moved by their initial-state shifts to the mean of that element's atoms there.", "binding_energy_eV": {"Zr 3d5/2": {"r²SCAN": 186.73, "HSE06": 186.76, "PBEsol": 186.43}, "O 1s": {"r²SCAN": 535.15, "HSE06": 535.18, "PBEsol": 535.34}}, "standard_deviation_of_those_atoms'_levels_in_r²SCAN_eV": {"Zr": 0.09, "O": 0.29}, "electronic_permittivity_in_the_slab's_middle_in_r²SCAN": 4.9, "change_of_the_vacuum_level_from_the_clean_face's_in_r²SCAN_eV": -0.62}, "lines": [{"line": "Zr 3d5/2", "atom": "Zr1", "which_is": "Zr in Zr(NEtMe)4, bonded to 4 N, and to 2 O of the surface", "atoms_like_it_with_itself": 1, "bond_lengths_ang": {"N": [2.08, 2.1, 2.27, 2.33], "surface O": [2.16, 2.42]}, "height_over_the_clean_face's_outermost_heavy_atom_ang": 1.7, "binding_energy_eV": {"r²SCAN": 185.68, "HSE06": 185.66, "PBEsol": 185.37}, "shifts": [{"from": "the substrate's own line", "eV": {"r²SCAN": -1.05, "HSE06": -1.1, "PBEsol": -1.05}, "initial-state_part_in_r²SCAN_eV": -0.93, "final-state_part_in_r²SCAN_eV": -0.12}, {"from": "free Zr(NEtMe)4's Zr bonded to 4 N", "eV": {"r²SCAN": 0.53, "HSE06": 0.51, "PBEsol": 0.51}, "initial-state_part_in_r²SCAN_eV": 1.43, "final-state_part_in_r²SCAN_eV": -0.9}], "in_r²SCAN": {"bader_charge_without_and_with_the_hole_e": [2.48, 2.42], "species'_gain_of_bader_electrons_with_the_hole": 0.29, "correction_for_the_hole's_images_already_included_eV": 2.73}}, {"line": "N 1s", "atom": "N2", "which_is": "N in Zr(NEtMe)4, bonded to 2 C and Zr, and to Zr of the surface", "atoms_like_it_with_itself": 2, "bond_lengths_ang": {"C": [1.46, 1.47], "Zr": [2.27], "surface Zr": [2.33]}, "height_over_the_clean_face's_outermost_heavy_atom_ang": 1.4, "binding_energy_eV": {"r²SCAN": 402.5, "HSE06": 402.57, "PBEsol": 402.68}, "shifts": [{"from": "free Zr(NEtMe)4's N bonded to 2 C and Zr", "eV": {"r²SCAN": -0.15, "HSE06": -0.09, "PBEsol": -0.14}, "initial-state_part_in_r²SCAN_eV": 0.87, "final-state_part_in_r²SCAN_eV": -1.02}], "in_r²SCAN": {"bader_charge_without_and_with_the_hole_e": [-1.3, -1.22], "species'_gain_of_bader_electrons_with_the_hole": 0.21, "range_of_the_like_atoms'_initial-state_shifts_from_this_one_eV": [0.0, 0.27], "correction_for_the_hole's_images_already_included_eV": 2.66}}, {"line": "C 1s", "atom": "C3", "which_is": "C in Zr(NEtMe)4, bonded to 2 H, N and C, and to Zr of the surface", "atoms_like_it_with_itself": 1, "bond_lengths_ang": {"H": [1.1, 1.12], "N": [1.47], "C": [1.53], "surface Zr": [2.91]}, "height_over_the_clean_face's_outermost_heavy_atom_ang": 1.3, "binding_energy_eV": {"r²SCAN": 290.73, "HSE06": 290.8, "PBEsol": 290.69}, "shifts": [{"from": "free Zr(NEtMe)4's C bonded to 2 H, N and C", "eV": {"r²SCAN": -0.06, "HSE06": -0.03, "PBEsol": -0.11}, "initial-state_part_in_r²SCAN_eV": 1.35, "final-state_part_in_r²SCAN_eV": -1.41}], "in_r²SCAN": {"bader_charge_without_and_with_the_hole_e": [0.36, -0.77], "species'_gain_of_bader_electrons_with_the_hole": 0.17, "correction_for_the_hole's_images_already_included_eV": 2.62}}, {"line": "N 1s", "atom": "N4", "which_is": "N in Zr(NEtMe)4, bonded to 2 C and Zr", "atoms_like_it_with_itself": 2, "bond_lengths_ang": {"C": [1.44, 1.46], "Zr": [2.1]}, "height_over_the_clean_face's_outermost_heavy_atom_ang": 2.6, "binding_energy_eV": {"r²SCAN": 402.17, "HSE06": 402.18, "PBEsol": 402.38}, "shifts": [{"from": "free Zr(NEtMe)4's N bonded to 2 C and Zr", "eV": {"r²SCAN": -0.49, "HSE06": -0.5, "PBEsol": -0.46}, "initial-state_part_in_r²SCAN_eV": 0.46, "final-state_part_in_r²SCAN_eV": -0.95}], "in_r²SCAN": {"bader_charge_without_and_with_the_hole_e": [-1.27, -1.21], "species'_gain_of_bader_electrons_with_the_hole": 0.18, "range_of_the_like_atoms'_initial-state_shifts_from_this_one_eV": [0.0, 0.31], "correction_for_the_hole's_images_already_included_eV": 2.78}}, {"line": "C 1s", "atom": "C5", "which_is": "C in Zr(NEtMe)4, bonded to 3 H and N", "atoms_like_it_with_itself": 4, "bond_lengths_ang": {"H": [1.09, 1.1, 1.11], "N": [1.44]}, "height_over_the_clean_face's_outermost_heavy_atom_ang": 2.1, "binding_energy_eV": {"r²SCAN": 290.11, "HSE06": 290.11, "PBEsol": 290.09}, "shifts": [{"from": "free Zr(NEtMe)4's C bonded to 3 H and N (the mean of 4 such atoms, at 290.77 eV in r²SCAN, which lie from 290.72 to 290.89)", "eV": {"r²SCAN": -0.67, "HSE06": -0.69, "PBEsol": -0.65}, "initial-state_part_in_r²SCAN_eV": 0.42, "final-state_part_in_r²SCAN_eV": -1.09}], "in_r²SCAN": {"bader_charge_without_and_with_the_hole_e": [0.41, -0.74], "species'_gain_of_bader_electrons_with_the_hole": 0.13, "range_of_the_like_atoms'_initial-state_shifts_from_this_one_eV": [-0.03, 0.21], "correction_for_the_hole's_images_already_included_eV": 2.72}}, {"line": "C 1s", "atom": "C6", "which_is": "C in Zr(NEtMe)4, bonded to 2 H, N and C", "atoms_like_it_with_itself": 3, "bond_lengths_ang": {"H": [1.09, 1.11], "N": [1.47], "C": [1.52]}, "height_over_the_clean_face's_outermost_heavy_atom_ang": 2.0, "binding_energy_eV": {"r²SCAN": 290.31, "HSE06": 290.35, "PBEsol": 290.31}, "shifts": [{"from": "free Zr(NEtMe)4's C bonded to 2 H, N and C", "eV": {"r²SCAN": -0.46, "HSE06": -0.47, "PBEsol": -0.48}, "initial-state_part_in_r²SCAN_eV": 0.67, "final-state_part_in_r²SCAN_eV": -1.13}], "in_r²SCAN": {"bader_charge_without_and_with_the_hole_e": [0.39, -0.73], "species'_gain_of_bader_electrons_with_the_hole": 0.15, "range_of_the_like_atoms'_initial-state_shifts_from_this_one_eV": [-0.12, 0.01], "correction_for_the_hole's_images_already_included_eV": 2.72}}, {"line": "C 1s", "atom": "C7", "which_is": "C in Zr(NEtMe)4, bonded to 3 H and C", "atoms_like_it_with_itself": 4, "bond_lengths_ang": {"H": [1.09, 1.09, 1.09], "C": [1.53]}, "height_over_the_clean_face's_outermost_heavy_atom_ang": 3.0, "binding_energy_eV": {"r²SCAN": 289.73, "HSE06": 289.74, "PBEsol": 289.75}, "shifts": [{"from": "free Zr(NEtMe)4's C bonded to 3 H and C", "eV": {"r²SCAN": -0.36, "HSE06": -0.36, "PBEsol": -0.34}, "initial-state_part_in_r²SCAN_eV": 0.63, "final-state_part_in_r²SCAN_eV": -0.99}], "in_r²SCAN": {"bader_charge_without_and_with_the_hole_e": [0.01, -1.09], "species'_gain_of_bader_electrons_with_the_hole": 0.12, "range_of_the_like_atoms'_initial-state_shifts_from_this_one_eV": [-0.05, 0.16], "correction_for_the_hole's_images_already_included_eV": 2.82}}, {"line": "Zr 3d5/2", "atom": "Zr8", "which_is": "surface Zr bonded to 6 O and H, and to C of the species", "atoms_like_it_with_itself": 1, "bond_lengths_ang": {"O": [2.07, 2.09, 2.12, 2.13, 2.13, 2.15], "H": [2.29], "species C": [2.91]}, "height_over_the_clean_face's_outermost_heavy_atom_ang": -1.5, "doubt": "Its energy was slow to settle, probably as electrons drifted into a level that the hole pulls down. So every functional's value may include some or all of that transfer, and a measured line may be split, or lie higher. ", "binding_energy_eV": {"r²SCAN": 186.64, "HSE06": 186.72, "PBEsol": 186.31}, "shifts": [{"from": "the substrate's own line", "eV": {"r²SCAN": -0.09, "HSE06": -0.04, "PBEsol": -0.12}, "initial-state_part_in_r²SCAN_eV": -0.04, "final-state_part_in_r²SCAN_eV": -0.05}], "in_r²SCAN": {"bader_charge_without_and_with_the_hole_e": [2.61, 2.63], "correction_for_the_hole's_images_already_included_eV": 2.41}}, {"line": "O 1s", "atom": "O9", "which_is": "surface O bonded to 3 Zr, and to Zr of the species", "atoms_like_it_with_itself": 1, "bond_lengths_ang": {"Zr": [2.19, 2.33, 2.35], "species Zr": [2.42]}, "height_over_the_clean_face's_outermost_heavy_atom_ang": -0.4, "binding_energy_eV": {"r²SCAN": 534.92, "HSE06": 534.94, "PBEsol": 535.08}, "shifts": [{"from": "the substrate's own line", "eV": {"r²SCAN": -0.23, "HSE06": -0.24, "PBEsol": -0.26}, "initial-state_part_in_r²SCAN_eV": -0.13, "final-state_part_in_r²SCAN_eV": -0.1}], "in_r²SCAN": {"bader_charge_without_and_with_the_hole_e": [-1.38, -0.85], "correction_for_the_hole's_images_already_included_eV": 2.5}}, {"line": "Zr 3d5/2", "atom": "Zr10", "which_is": "surface Zr bonded to 6 O, and to N of the species", "atoms_like_it_with_itself": 2, "bond_lengths_ang": {"O": [2.08, 2.1, 2.18, 2.18, 2.18, 2.35], "species N": [2.33]}, "height_over_the_clean_face's_outermost_heavy_atom_ang": -0.8, "binding_energy_eV": {"r²SCAN": 186.44, "HSE06": 186.46, "PBEsol": 186.13}, "shifts": [{"from": "the substrate's own line", "eV": {"r²SCAN": -0.3, "HSE06": -0.3, "PBEsol": -0.3}, "initial-state_part_in_r²SCAN_eV": -0.23, "final-state_part_in_r²SCAN_eV": -0.07}], "in_r²SCAN": {"bader_charge_without_and_with_the_hole_e": [2.63, 2.65], "range_of_the_like_atoms'_initial-state_shifts_from_this_one_eV": [0.0, 0.18], "correction_for_the_hole's_images_already_included_eV": 2.47}}, {"line": "O 1s", "atom": "O11", "which_is": "surface O bonded to 2 Zr, and to Zr of the species", "atoms_like_it_with_itself": 1, "bond_lengths_ang": {"Zr": [2.08, 2.18], "species Zr": [2.16]}, "height_over_the_clean_face's_outermost_heavy_atom_ang": 0.1, "binding_energy_eV": {"r²SCAN": 534.56, "HSE06": 534.54, "PBEsol": 534.75}, "shifts": [{"from": "the substrate's own line", "eV": {"r²SCAN": -0.59, "HSE06": -0.64, "PBEsol": -0.59}, "initial-state_part_in_r²SCAN_eV": -0.58, "final-state_part_in_r²SCAN_eV": -0.01}], "in_r²SCAN": {"bader_charge_without_and_with_the_hole_e": [-1.31, -0.81], "correction_for_the_hole's_images_already_included_eV": 2.53}}], "agreement_of_the_functionals": {"shifts_whose_sign_they_agree_on": 9, "shifts_whose_sign_they_disagree_on": 0, "other_shifts_within_0.1_eV_of_zero_in_one_or_more": 3, "their_mean_span": "0.04 eV, or 10% of the shifts' mean size"}, "clean_face's_top_atoms'_binding_energies_in_r²SCAN_eV": ["O bonded to 2 Zr, 0.0 Å deep: 534.21", "Zr bonded to 6 O, 1.4 Å deep: 186.75", "O bonded to 3 Zr, 0.4 Å deep: 534.88", "Zr bonded to 7 O, 1.4 Å deep: 186.50", "O bonded to 4 Zr, 2.1 Å deep: 535.05", "O bonded to 3 Zr, 0.9 Å deep: 534.73", "O bonded to 3 Zr, 2.5 Å deep: 534.99"], "structure": {"about": "In Å, with z along the outward normal. The atoms with lines are numbered, and the rest of the species and the slab's nearest atoms follow.", "cell_ang": [[11.97, 0.0, 0.0], [-4.981, 11.115, 0.0], [0.0, 0.0, 25.0]], "atoms": ["Zr1 0.00 0.00 0.00", "N2 -0.61 2.17 -0.23", "C3 1.59 -2.73 -0.42", "N4 -1.82 -0.41 0.97", "C5 -3.07 -0.85 0.38", "C6 0.28 3.18 0.36", "C7 4.00 -0.03 1.31", "Zr8 2.41 -3.33 -3.14", "O9 -1.31 -0.02 -2.03", "Zr10 -0.21 1.99 -2.51", "O11 1.30 0.73 -1.57", "C 2.16 -3.11 0.95", "N 0.20 -2.27 -0.50", "C -0.61 -3.17 0.35", "H 2.05 -2.29 1.66", "H 1.68 -4.00 1.35", "H 3.23 -3.32 0.83", "H 1.69 -3.68 -1.00", "H 2.25 -1.96 -0.85", "H -1.67 -2.99 0.20", "H -0.41 -4.22 0.10", "H -0.39 -3.04 1.41", "C 2.77 0.88 1.23", "N 1.49 0.20 1.43", "C 1.32 -0.22 2.81", "H 3.95 -0.80 0.53", "H 4.09 -0.53 2.28", "H 4.90 0.55 1.15", "H 2.87 1.69 1.97", "H 2.76 1.34 0.24", "H 2.16 -0.82 3.17", "H 0.43 -0.83 2.93", "H 1.24 0.64 3.49", "C 0.18 3.33 1.88", "C -2.00 2.50 0.07", "H 0.42 2.39 2.37", "H -0.81 3.65 2.19", "H 0.90 4.08 2.22", "H 0.05 4.17 -0.09", "H 1.30 2.95 0.08", "H -2.68 1.91 -0.56", "H -2.22 3.56 -0.12", "H -2.28 2.27 1.10", "C -2.27 -1.07 3.35", "C -2.04 0.05 2.34", "H -2.38 -0.65 4.36", "H -1.43 -1.77 3.36", "H -3.17 -1.63 3.12", "H -1.18 0.66 2.66", "H -2.91 0.73 2.37", "H -3.78 -0.02 0.25", "H -3.58 -1.61 0.98", "H -2.92 -1.32 -0.59", "O 0.45 -3.93 -2.87", "Zr 2.48 0.11 -3.16", "O 1.19 3.53 -2.55", "O 2.84 -5.30 -3.67", "O 0.83 1.12 -4.11", "O 2.06 -3.40 -5.24", "O 3.66 -1.74 -3.82", "O 1.26 -1.54 -3.05", "O 4.32 -3.74 -2.24", "O -2.00 1.92 -3.75", "O -1.28 3.88 -2.26", "Zr -3.22 0.36 -3.03", "Zr -0.72 -2.16 -2.72", "O -1.98 -3.74 -2.12", "O -2.76 -1.63 -3.53", "O -4.92 -2.74 -1.66", "O -4.37 2.17 -2.78", "O 4.34 0.06 -2.11", "O -4.24 4.72 -1.68", "Zr -0.07 5.39 -2.87", "Zr -0.82 -5.57 -2.60", "O -5.16 -0.16 -2.56", "Zr -3.19 3.86 -3.13", "O 3.52 2.05 -3.61"]}, "run_times": ["the ground state of a slab in VASP, in PBEsol and then r²SCAN and then HSE06, with its answer to a field (157 atoms): 4,970 s on 16 vCPUs (AMD EPYC).", "a core hole of a slab in VASP, in PBEsol and then r²SCAN and then HSE06, 11 runs (157 atoms): 1,859 to 2,886 s each on 16 vCPUs (AMD EPYC, Intel Xeon)."]}